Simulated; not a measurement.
{"formula": "BaMnSb2", "space_group": "I4/mmm", "property": "electric field gradients and quadrupole couplings", "method": {"name": "r²SCAN+rVV10", "program": "dft", "known_error": "In our tests on 74 crystals, none a known magnet or with a U, 83 quadrupole couplings lay typically 10% from the measured ones, but small ones can be far off, and in four salts with nearly degenerate d orbitals Fe's Mössbauer splittings were mostly 1.6 to 3 times too large."}, "notes": ["The gradients are for atoms at rest. Vzz is the tensor's principal value of largest size. A coupling is the size of eQVzz/h, for the isotope's tabulated quadrupole moment Q (Stone, IAEA, INDC(NDS)-0833, 2021). A site's number counts its element's sites in the structure's order.", "Spin–orbit coupling is left out, which can move the gradients at and beside Sb. In our tests it moved some heavy elements' by next to nothing, and Bi's in Bi₂Se₃ by over half.", "The gradients are those of the magnetic state, whose order, uneven filling of the orbitals or slight distortion can give a site a gradient or an asymmetry that the structure's symmetry forbids. Where it makes a site's atoms differ, the largest is given. An NQR line leaves out the hyperfine field of that order, which would split it.", "The remaining notes are on the crystal's structure and ground state.", "r²SCAN+rVV10 can give a metal moments that are too large, or that the real one lacks, and can choose the wrong order."], "caution": "Some of these results are doubtful; see the notes after them.", "structure": {"cell": {"a": 4.45, "c": 24.524}, "sites": [["Ba", "4e", 0, 0, 0.1131], ["Mn", "4d", 0, 0.5, 0.25], ["Sb", "4c", 0, 0.5, 0], ["Sb", "4e", 0, 0, 0.3163]], "relaxed_in": "r²SCAN+rVV10", "starting_structure": "a calculated one from the Materials Project"}, "values": {"sites": {"Ba": {"Vzz_1e21_V_per_m2": -1.59, "asymmetry": 0.0, "isotope": "137Ba", "quadrupole_coupling_size_MHz": 9.07, "highest_NQR_line_MHz": 4.54}, "Mn": {"Vzz_1e21_V_per_m2": 1.04, "asymmetry": 0.0, "isotope": "55Mn", "quadrupole_coupling_size_MHz": 8.34, "highest_NQR_line_MHz": 2.5}, "Sb1": {"Vzz_1e21_V_per_m2": -52.9, "asymmetry": 0.19, "Vzz_axis": "along c", "isotope": "121Sb", "quadrupole_coupling_size_MHz": 694, "highest_NQR_line_MHz": 207}, "Sb2": {"Vzz_1e21_V_per_m2": -1.99, "asymmetry": 0.0, "Vzz_axis": "along c", "isotope": "121Sb", "quadrupole_coupling_size_MHz": 26.1, "highest_NQR_line_MHz": 7.83}}}, "ground_state": {"method": "r²SCAN+rVV10", "program": "dft", "energy_above_hull_meV_per_atom": 0, "magnetic_order": "antiferromagnetic"}, "notes_on_the_results": {"notes": ["By Löwdin's projections, Sb1's p orbital along the axis of Vzz holds 1.47 electrons, and the two across it 0.96 each on average; Sb2's p orbital along the axis of Vzz holds 1.43 electrons, and the two across it 1.39 each on average. These counts move charge from anions to cations, so they compare only between sites with like neighbours, and to about 0.03 electron. They can explain a change of tens of percent in a gradient, but no smaller one.", "At Ba and Mn, a coarser mesh of k-points may change the gradient by up to a quarter, or by 0.04 × 10²¹ V/m² where it is small.", "The remaining notes are on the crystal's structure and ground state.", "The ground state's bands, in r²SCAN+rVV10, touch or overlap only slightly, and that functional can close a real gap.", "Spin–orbit coupling takes the ground state's density of states at the Fermi level from 0.12 to 0.10 per eV per atom."]}, "run_times": {"this_property": ["r²SCAN+rVV10 single point with electric field gradients, 2 runs (16 atoms, spin-polarised): 29 s (196 k-points) and 30 s (392 k-points) on 16 vCPUs (AMD EPYC).", "r²SCAN+rVV10 single point (16 atoms, 196 k-points, spin-polarised): 43 s on 16 vCPUs (Intel Xeon).", "Together these used 27 vCPU-minutes."]}}